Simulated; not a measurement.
{"formula": "SmEr3S6", "space_group": "P2_1/m", "property": "refractive index and optical absorption", "method": {"name": "r²SCAN by independent particles, moved to HSE06's gap, without excitons, local fields, phonons or spin–orbit coupling", "program": "our DFT code"}, "notes": ["The 4f electrons of Sm and Er are held in the core, so every transition from or to them is missing, and the real crystal can absorb light below these onsets.", "The onsets share the error of HSE06's gap. In our tests on six semiconductors with 4f electrons in the core, HSE06's gap was narrower than the measured one, mostly an edge of absorption, by 0.35 eV on average and by up to 0.6.", "The remaining notes are on the crystal's structure and ground state.", "Sm and Er are calculated as trivalent, with their 4f electrons held in the core, so those moments and levels are left out. Their PAW files are pslibrary's, regenerated with an added f projector that was set by agreement with VASP.", "Sm's empty 4f level may really lie below the conduction band, and narrow the gap.", "The gap in r²SCAN is typically 20 to 30% too narrow, by our tests."], "caution": "Some of these results are doubtful; see the notes after them.", "structure": {"cell": {"a": 10.965, "b": 3.933, "c": 11.23, "beta": 108.84}, "sites": [["Sm", "2e", 0.0475, 0.25, 0.1938], ["Er", "2e", 0.1613, 0.25, 0.5858], ["Er", "2e", 0.4384, 0.25, 0.3324], ["Er", "2e", 0.681, 0.25, 0.0023], ["S", "2e", 0.1159, 0.25, 0.9633], ["S", "2e", 0.3955, 0.25, 0.56], ["S", "2e", 0.4775, 0.25, 0.1122], ["S", "2e", 0.738, 0.25, 0.7733], ["S", "2e", 0.8046, 0.25, 0.2511], ["S", "2e", 0.9183, 0.25, 0.5949]], "relaxed_in": "r²SCAN", "starting_structure": "a calculated one from the Materials Project"}, "values": {"refractive_index_at_long_wavelengths": 2.5, "electronic_permittivity": 6.24, "refractive_index_at_589_nm": 2.67, "refractive_index_at_589_nm_by_polarisation": {"at 5° from a": 2.64, "along b": 2.67, "nearly perpendicular to the ab plane": 2.68}, "birefringence_at_long_wavelengths": 0.025, "birefringence_at_589_nm": 0.038, "abbe_number": null, "onset_of_direct_absorption_at_1_per_μm_eV": 2.49, "onset_above_band_gap_eV": 0.66, "onset_of_direct_absorption_at_10_per_μm_eV": 3.78, "direct_absorption_at_589_nm_per_μm": 0.038, "efficiency_of_an_ideal_solar_cell_0.5_μm_thick_by_direct_absorption_percent": 9.7}, "ground_state": {"method": "r²SCAN", "program": "our DFT code", "energy_above_hull_meV_per_atom": 0, "magnetic_order_without_4f_moments": "none"}, "notes_on_the_results": {"notes": ["Every transition is moved up by 0.48 eV, which makes the least direct gap 1.83 eV, as in HSE06. That is also its band gap.", "The transition across r²SCAN's least direct gap, at Γ, is forbidden or nearly so: its Kane energy 2|p|²/m is under 0.01 eV. The first transition at that point whose mean Kane energy is 1 eV or more lies 1.44 eV higher.", "Direct absorption that is under 1 per μm, but can still matter in a thick piece, begins at the least direct gap of 1.83 eV.", "Some polarisation reaches 1 per μm at 2.38 eV, and at 2.61 eV all of them do, a spread of 0.22 eV. The first polarisation lies at 20° from c and the last along b, 90° apart.", "Up to 9 eV, the mean ε₂, smoothed, has a peak of 9.2 at 5.7 eV.", "Light of 589 nm lies above the direct gap, so the index there is the real part of a complex one, which we haven't tested and which can change fast with the wavelength. The mean index rises by 0.1596 from 656 to 486 nm, for an Abbe number of 10.4, which doesn't count, since the crystal absorbs at or near those wavelengths.", "Sunlight (AM1.5G) offers 18.7 mA/cm² above the band gap of 1.83 eV, of which a film 500 nm thick on a mirror, with no reflection at its front, absorbs 7.0. With only the radiative loss of a perfect absorber with that gap, a film's efficiency would be 9.7%."], "on_the_method": {"known_error": "We have no test with 4f electrons held in the core, and in our tests on 54 other crystals with direct gaps over 1.2 eV, it missed the refractive index measured below the gap by 3% on average."}}, "run_times": {"this_property": ["Our DFT code, HSE06 single point with band energies (20 atoms, 48 k-points, bands at 2 k-points): 4.1 min on 32 vCPUs (AMD EPYC).", "Our DFT code, r²SCAN single point with independent-particle optics, 2 runs (20 atoms, 48 k-points): 57 s (1 k-point for the optics, 70 empty bands) and 18 min (125 empty bands) on 4 vCPUs (AMD EPYC).", "Together these used 3.5 vCPU-hours."]}}